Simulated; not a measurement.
{"formula": "PdSe", "space_group": "P4_2/m", "property": "Raman spectrum", "method": {"name": "harmonic modes at Γ, from force constants by perturbation theory in r²SCAN", "program": "The DFT code, with our own scripts for the modes and their symmetries", "known_error": "In our tests on 8 metals, half of 23 measured Raman lines were met within 2.1%, but three were 13 to 15% off."}, "notes": ["Only a few kinds of bond are examined in naming a mode's motion, so it may also stretch others.", "The lines' areas aren't calculated.", "The k-points can move a metal's low modes far: in our tests a denser mesh raised one by half in one metal, and made a large imaginary one real in another."], "caution": "Some of these results are doubtful; see the notes after them.", "structure": {"cell": {"a": 6.789, "c": 6.96}, "sites": [["Pd", "2c", 0, 0.5, 0], ["Pd", "2e", 0, 0, 0.25], ["Pd", "4j", 0.4683, 0.2599, 0], ["Se", "8k", 0.1935, 0.3077, 0.229]], "relaxed_in": "r²SCAN", "starting_structure": "a calculated one from the Materials Project"}, "values": {"lines_allowed_by_symmetry": 16, "strongest_line_cm-1": null, "strongest_line_percent_of_area": null, "strongest_line_efficiency_1e-9_per_cm_per_sr": null, "total_efficiency_1e-9_per_cm_per_sr": null, "lines": [{"frequency_cm-1": 60, "symmetry": "Bg", "kinetic_energy_and_motion": "Pd 99%"}, {"frequency_cm-1": 90, "symmetry": "Bg", "kinetic_energy_and_motion": "Pd 97%"}, {"frequency_cm-1": 90, "symmetry": "Ag", "kinetic_energy_and_motion": "Pd 92%"}, {"frequency_cm-1": 94, "symmetry": "Eg", "kinetic_energy_and_motion": "Se 51%, Pd 49%"}, {"frequency_cm-1": 101, "symmetry": "Ag", "kinetic_energy_and_motion": "Pd 58%, Se 42%"}, {"frequency_cm-1": 116, "symmetry": "Bg", "kinetic_energy_and_motion": "Pd 51%, Se 49%"}, {"frequency_cm-1": 117, "symmetry": "Eg", "kinetic_energy_and_motion": "Pd 52%, Se 48%"}, {"frequency_cm-1": 189, "symmetry": "Eg", "kinetic_energy_and_motion": "Se 94%"}, {"frequency_cm-1": 201, "symmetry": "Ag", "kinetic_energy_and_motion": "Se 90%"}, {"frequency_cm-1": 217, "symmetry": "Bg", "kinetic_energy_and_motion": "Se 97%"}, {"frequency_cm-1": 222, "symmetry": "Ag", "kinetic_energy_and_motion": "Se 96%"}, {"frequency_cm-1": 226, "symmetry": "Eg", "kinetic_energy_and_motion": "Pd 52%, Se 48%; stretches Pd–Se"}, {"frequency_cm-1": 230, "symmetry": "Eg", "kinetic_energy_and_motion": "Se 59%, Pd 41%; stretches Pd–Se"}, {"frequency_cm-1": 233, "symmetry": "Bg", "kinetic_energy_and_motion": "Se 84%, Pd 16%; stretches Pd–Se"}, {"frequency_cm-1": 235, "symmetry": "Bg", "kinetic_energy_and_motion": "Se 65%, Pd 35%; stretches Pd–Se"}, {"frequency_cm-1": 243, "symmetry": "Ag", "kinetic_energy_and_motion": "Se 64%, Pd 36%; stretches Pd–Se"}], "optical_modes_by_where_symmetry_allows_them": {"Raman": "5Ag + 6Bg + 5Eg", "infrared": "5Au + 7Eu", "neither Raman nor infrared": "5Bu"}}, "ground_state": {"method": "r²SCAN", "program": "dft", "energy_above_hull_meV_per_atom": 0, "magnetic_order": "none"}, "notes_on_the_results": {"notes": ["In r²SCAN the crystal has no gap, so any laser would be in resonance.", "A separate calculation of its harmonic spectrum, by frozen waves, found no imaginary mode at its own wavevectors.", "The remaining notes are on the crystal's structure and ground state.", "The ground state's bands, in r²SCAN, touch or overlap only slightly, and that functional can close a real gap."]}, "run_times": {"this_property": ["r²SCAN DFPT Γ-point phonons with their ground state (16 atoms, 250 k-points): 52 min on 16 vCPUs (AMD EPYC)."]}}